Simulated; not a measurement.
{"formula": "CsCuF5", "space_group": "Immm", "property": "relaxed structure and formation energy", "method": {"name": "r²SCAN", "program": "dft", "known_error": "On oxides and halides in our tests, it missed measured formation enthalpies by 0.07 eV per atom and volumes by 1% on average. Its competing phases and elements may have used any of our builds. Put on one zero, their energies agreed within 0.13 meV per atom in nine of ten, but about one magnetic run in fifty ended in another state."}, "notes": ["A learned potential took the relaxation's first steps, and DFT finished it. No distortion of lower symmetry was looked for, except any that an order of spins or orbitals brings, so the crystal may be unstable against one.", "The hull is built from a list of measured and predicted phases of these elements, in the same method. Most of those were relaxed by a learned potential and then loosely by DFT, which in a few left the potential's cell as it was.", "In our tests the cohesive energies of 22 transition metals missed by 0.4 eV per atom on average, and a compound carries its elements' errors in proportion.", "A label such as F1 counts that element's sites, in the structure's order.", "The formation energy is relative to bcc Cs, fcc Cu and F₂ molecules.", "Its gap is called direct or indirect in the zone of the magnetic cell, which is twice as large as the crystal's primitive cell and folds its bands.", "r²SCAN can choose the wrong magnetic order, or give one to a crystal that really has none."], "caution": "Some of these results are doubtful; see the notes after them.", "structure": {"cell": {"a": 3.919, "b": 6.86, "c": 8.436}, "sites": [["Cs", "2a", 0, 0, 0], ["Cu", "2c", 0.5, 0.5, 0], ["F", "2d", 0.5, 0, 0.5], ["F", "8l", 0, 0.1824, 0.3535]], "relaxed_in": "r²SCAN", "before_relaxation": {"source": "a calculated one from the Alexandria database", "space_group": "Immm", "cell": {"a": 3.998, "b": 6.948, "c": 8.568}, "sites": [["Cs", "2a", 0, 0, 0], ["Cu", "2c", 0.5, 0.5, 0], ["F", "2d", 0.5, 0, 0.5], ["F", "8l", 0, 0.1842, 0.3529]]}}, "values": {"formation_energy_eV_per_atom": -1.902, "energy_above_hull_meV_per_atom": 7, "cohesive_energy_eV_per_atom": 3.18, "band_gap_eV": 0.69, "gap_is_direct": false, "least_direct_gap_eV": 0.8, "density_g_per_cm3": 4.27, "volume_Å3_per_atom": 16.2, "magnetic_order": "antiferromagnetic", "kind_of_order_is_decided_in_this_method": true, "net_moment_μB_per_formula_unit": 0.0, "dimensions_of_bonding": 3, "is_polar": false, "nearest_neighbours_Å": {"Cu–F": 1.76, "Cs–F": 3.18}, "neighbours": {"Cs": "14 F (8 at 3.18, 4 at 3.23 and 2 at 3.43 Å)", "Cu": "6 F (4 at 1.76 and 2 at 1.96 Å) [CuF₆ octahedron, uneven bonds]", "F1": "2 Cu at 1.96 Å (180° apart) and 2 Cs at 3.43 Å", "F2": "1 Cu at 1.76 Å and 3 Cs (2 at 3.18 and 1 at 3.23 Å)"}, "shortest_distances_of_other_pairs_Å": {"Cs–Cs": 3.92, "Cu–Cu": 3.92, "Cs–Cu": 3.95}, "lowest_mixture_of_other_formulas": [{"formula": "Cs2CuF6", "space_group": "I4/mmm", "share_of_atoms": 0.643, "formation_energy_eV_per_atom": -2.221, "structure_is_from": "the Materials Project"}, {"formula": "CuF3", "space_group": "R-3c", "share_of_atoms": 0.286, "formation_energy_eV_per_atom": -1.662, "structure_is_from": "our own calculations"}, {"formula": "F2", "space_group": "C2/c", "share_of_atoms": 0.071, "formation_energy_eV_per_atom": -0.048, "structure_is_from": "the Materials Project"}], "energy_above_that_mixture_meV_per_atom": 4}, "notes_on_the_results": {"notes": ["Through its 6 F, Cu shares corners with 2 Cu (Cu–F–Cu 180°). That count leaves out Cs.", "The crystal lies 7 meV per atom above another structure of this formula, one from our own calculations in space group P-1. That structure has a formation energy of −1.909 eV per atom and 19.3 Å³ per atom, and is listed with 14 atoms in its primitive cell. On its own mesh of k-points, that structure's gap is 0.9 eV in r²SCAN (a full calculation may find another magnetic order, and a gap that differs by about 1 eV).", "The relaxed crystal is itself among the listed phases, one from Alexandria.", "Without a U, the gap in r²SCAN of a compound with moments on an open d shell can be several times too narrow."]}, "run_times": {"relaxation_and_ground_state": ["The learned potential PET-MAD, first guess at the structure, which DFT may not use (7 atoms): 18 s on 4 vCPUs (AMD EPYC).", "r²SCAN single point, 8 runs: from 7 s (7 atoms, 192 k-points, light settings) to 28 s (14 atoms, 96 k-points, spin-polarised, light settings) on 4 vCPUs (Intel Xeon), summing to 2.0 min.", "r²SCAN single point, 6 runs (spin-polarised): from 6 s (14 atoms, 96 k-points, light settings) to 19 s (14 atoms, 192 k-points) on 16 vCPUs, summing to 74 s.", "r²SCAN relaxation, 3 runs (7 atoms, 360 k-points): from 6 s (2 steps) to 14 s (spin-polarised, 7 steps) on 16 vCPUs (Intel Xeon), summing to 28 s.", "r²SCAN single point (14 atoms, 192 k-points, spin-polarised): 74 s on 16 vCPUs (Intel Xeon).", "r²SCAN single point with band energies, 3 runs (14 atoms, 192 k-points, spin-polarised): from 15 s (bands at 15 k-points) to 51 s (bands at 170 k-points) on 16 vCPUs (Intel Xeon), summing to 97 s.", "Together these used 82 vCPU-minutes."]}}